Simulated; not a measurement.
{"formula": "MnPd4PtP", "space_group": "P4/mmm", "property": "phonon-limited electrical resistivity", "method": {"name": "Harmonic phonons and their coupling to each spin's electrons by linear response in PBEsol, without spin–orbit coupling, and then the Boltzmann equation with the spins held in the ground state's order, whose result our own script scales to the converged plasma energies", "program": "dft", "known_error": "It leaves out magnons and disorder of the spins, and in our tests it gave 0.24 to 0.79 times the measured resistivities of seven magnets that are ordered at 300 K, and Fe's current a polarisation of 21%, against 77% measured in a film (arXiv:2412.20531)."}, "notes": ["The mesh of phonons stands for a supercell 12 Å wide.", "The resistivity that is given without an axis is the inverse of the conductivity's mean over directions, any mean free path is a mean too, and each plasma energy a root mean square.", "Magnons and disorder of the spins are left out. They add to the resistivity and mix the two spins' currents, the more so the nearer the ordering temperature is, which isn't calculated here. Spin–orbit coupling, which mixes the spins, is left out too, and may matter with Pt.", "A magnet's phonons are interpolated plainly, with no correction from the mesh for the Fermi surface, which can put λ a fifth or more off.", "These numbers are for spins that are held in order, which can itself make directions differ. If the real crystal orders only below 300 K, or not at all, then at 300 K its current isn't polarised, and any disordered moments may scatter more than the phonons do.", "It's in PBEsol since we don't run r²SCAN's linear response on magnets.", "The remaining notes are on the crystal's structure and ground state.", "r²SCAN can give a metal moments that are too large, or that the real one lacks, and can choose the wrong order."], "caution": "Some of these results are doubtful; see the notes after them.", "structure": {"cell": {"a": 3.897, "c": 6.887}, "sites": [["Mn", "1a", 0, 0, 0], ["Pd", "4i", 0, 0.5, 0.2942], ["Pt", "1c", 0.5, 0.5, 0], ["P", "1d", 0.5, 0.5, 0.5]], "relaxed_in": "r²SCAN", "starting_structure": "a calculated one from the Open Quantum Materials Database"}, "values": {"resistivity_300K_microohm_cm": 8.4, "resistivity_by_axis_300K_microohm_cm": {"a": 8.7, "c": 8.0}, "current_weighted_mean_free_path_300K_nm": 24, "currents_spin_polarisation_towards_the_majority_percent": 15, "largest_size_of_that_polarisation_along_any_direction_percent": 32, "carriers_by_spin": {"majority": {"plasma_energy_eV": 3.8, "states_at_fermi_level_per_eV_per_atom": 0.23, "electron_phonon_coupling_lambda": 0.18, "transport_electron_phonon_coupling": 0.19}, "minority": {"plasma_energy_eV": 2.3, "states_at_fermi_level_per_eV_per_atom": 0.063, "electron_phonon_coupling_lambda": 0.092, "transport_electron_phonon_coupling": 0.094}}}, "ground_state": {"method": "r²SCAN", "program": "dft", "energy_above_hull_meV_per_atom": 0, "magnetic_order": "ferromagnetic"}, "notes_on_the_results": {"notes": ["The values aren't for the structure given, but for the one to which it relaxes again in PBEsol, where its volume is 2.8% smaller. The moments within its atoms' spheres are 6% below the ground state's, and its net moment is 4.37 μB per formula unit, against the ground state's 4.61.", "The current is shared between the spins by Ziman's formula, as if only phonons scattered, and no collision flipped a spin. Its polarisation is then +15% in the mean over directions, and runs from −16% to +32% with the direction.", "Any mean free path isn't scaled to the converged plasma energies, and its convergence wasn't checked. With an eighth of the points on the mesh for the Fermi surface, the resistivity differs by up to 3%. For any spin that carries much of the current, the full mesh's density of states is within 3% of the converged one. The phonons' own mesh wasn't refined. At q = (0.5, 0, 0), q = (0.5, 0, 0.5), q = (0.5, 0.5, 0) and q = (0.5, 0.5, 0.5) in the reciprocal axes of the cell that is given, where a distortion would double the primitive cell, the phonons are merely interpolated, so an instability there could be missed."]}, "run_times": {"this_property": ["PBEsol single point, 2 runs (7 atoms, spin-polarised): 7 s (96 k-points) and 19 s (810 k-points) on 4 vCPUs (Intel Xeon).", "PBEsol relaxation (7 atoms, 384 k-points, spin-polarised, 6 steps): 25 s on 4 vCPUs (Intel Xeon).", "PBEsol DFPT electron–phonon coupling with its ground state and Boltzmann resistivity (7 atoms, 486 k-points, 18-point q-mesh, 9,216-point fine k- and q-mesh, spin-polarised): 20 min on 60 vCPUs (Intel Xeon).", "Together these used 20 vCPU-hours."]}}